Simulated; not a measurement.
{"property": "capture of carriers at a defect's level", "host": "wurtzite AlN", "formula": "AlN", "space_group": "P6_3mc", "defect": "Ga on a site of Al next to Ti on a site of Al", "symbol": "Ga_Al–Ti_Al", "level": "(0/-1)", "series": ["Capture at the levels of Ga_Al–Ti_Al in wurtzite AlN", "Capture at the (0/-1) level of Ga_Al in wurtzite AlN, alone and with a neighbouring defect", "Capture at the (0/-1) level of Ti_Al in wurtzite AlN, alone and with a neighbouring defect"], "method": "Every value is calculated by DFT, and not measured, in our plane-wave PAW DFT code. Each is under its method's name: the screened hybrid HSE06; DD-r²SCAN, which is r²SCAN with a share of 1/ε∞ = 0.236 of unscreened exact exchange; the middle-range hybrid HISS; or plain r²SCAN, whose gap is too narrow. The cell has 160 sites, on r²SCAN's lattice, with one mean-value k-point and smooth cutoffs centred on 480 eV (HSE06 and HISS) and 510 eV (DD-r²SCAN and r²SCAN). Each charge's start came from a search of many sites, shapes and spins in r²SCAN and HSE06, on an earlier build. HSE06 relaxed those starts. To find two states that a downhill path joins, one charge's structure is then given the other charge and relaxed. Each method relaxed both states at those spins, and followed each along the line through the minima, with closed shells kept unpolarised. Lower electronic states were searched for at both minima's structures, and not at the other points. The points take a looser SCF tolerance than the default, which moved a test's energy by under 0.2 meV. Where the carrier leaves its orbital on the defect, the difference of the two curves is extended as a straight line. Levels have Kumagai and Oba's correction (Phys. Rev. B 89, 195205), and count from that method's own band edges. The ions beyond the cell are added, as a second vibration that a point charge displaces, to the relaxation energies, Huang–Rhys factors, light, barriers and cross-sections. Cross-sections follow Alkauskas, Yan and Van de Walle (Phys. Rev. B 90, 075202), on each method's anharmonic curves. All take HSE06's electron–phonon coupling with the bands within 26 meV of the edge, uncorrected for the cell's charge, and a point charge's Sommerfeld factor at HSE06's harmonic mean mass. That analysis is by our own code. There is no spin–orbit coupling, dispersion term, vibrational entropy or narrowing of the gap by vibrations.", "lab_check": {"result": "This kind missed most of the marks that were set before it was compared with measurements. Only its levels passed. The figures are HSE06's, mostly for Si, Ge and GaN, and no gate oxide or silicon nitride was checked.", "levels": "Passed in HSE06 and DD-r²SCAN, and missed in the other two. 55 of 57 were found, and missed by 0.13 eV on average (10% of the gap), and by up to 0.67. DD-r²SCAN's missed by 0.13, HISS's by 0.18 and r²SCAN's by 0.28. Differences within a host missed by 0.14 eV, which is 90% of their mean size, though those over 0.2 eV had the right sign in 93% of pairs. The only three in oxides (Ga₂O₃ and ZnO) were all about 0.4 eV too shallow (34 to 71% of their depth). HSE06's gaps of GaN and AlN are 8% too narrow, and the other hybrids' 5 to 16% too wide. Oxides' gaps may be further off.", "relaxation_energies": "Missed. 20 were too large by 0.17 eV on average (53% of the measured mean), as an offset and not a factor, and the other hybrids' were larger still. In GaN about 0.07 eV of that comes from how the measured ones are defined. Changes within a host were good to 28%, and those over 0.1 eV had the right sign in 96% of pairs. Ten phonon energies were 37% too low, largely as they leave out the ions beyond the cell.", "light": "Missed. All 16 energies were too low, by 0.45 eV on average (17%; DD-r²SCAN's missed by 12% and HISS's by 11%) and by up to 1.3 in ZnO, though changes over 0.2 eV within a host all had the right sign. Ten widths in GaN were within 11% on average, but their order was unreliable.", "cross_sections": "Missed badly. 30 of 44 got a value. The 16 that release under three times their relaxation energy were off by a median factor of 10, and by up to 10⁵. The other 14 were off by a median factor of about 6,000, and by up to 10¹⁰ or more, nearly all too low, as were all 7 at attractive centres.", "barriers": "Missed. The cross-sections' own had a value for only 11, which missed by 0.02 eV on average, or as much as their size. Of the 16 classical barriers on the curves, 8 were under 0.1 eV, and the rest were 0.12 to 2.3 eV. So a high barrier or a small cross-section here doesn't show that the real capture is slow."}, "known_error": "A random sample, of 69 levels of 25 defects, was repeated in HSE06 in a cell about twice as large, at one k-point. In gaps over 2 eV the levels moved by 0.3% of the gap on average, the relaxation energies by 1.5% of their mean and the barriers by 5% of theirs. In narrower gaps those were 1.3%, 7% and 27%, the last mostly in a few cases. Cross-sections typically moved under twofold, but at worst by over 10⁵ (in Ge). By the later, fuller set of those repeats, about one in nine distances between the minima, and one in seven Huang–Rhys factors, moved by 10% or more. Searching 26 crossings in all coordinates changed their barriers by about 20% of their mean, and lowered 5 by over 0.1 eV. In a small cell, VASP's HSE06 repeated 172 sums of the two relaxation energies to 0.3% of their mean in the wider gaps, and to 0.5% in the narrower. In one more it ended in another electronic state, and was 55% higher. A barrier that rests on an extended curve is rough. Searching 61 defects again, with three times the random moves, found a lower state at 7 of their 183 stable charges (4%).", "definitions": "Q is the mass-weighted distance along the straight line from the higher charge's minimum (x = 0) to the lower's (x = 1). A charge's relaxation energy is its energy at the other's structure above its own minimum. Its phonon energy is from the cell's curvature along Q about that minimum, and its Huang–Rhys factor counts the phonons in its relaxation. A barrier on the curves is the least classical energy at which the two states meet, with the carrier at its band's edge. Tunnelling or a crossing off the line can make a real activation energy far lower, and a repulsive centre's field adds to it. Marcus's is (released − λ)²/4λ, for the mean relaxation energy λ, where the two are within twofold. A capture is inverted if it releases more than the final charge's relaxation energy. Light's energies are vertical ones, between the level and that band's edge. They're given where they lie in the gap and both charges keep the carrier on the defect, and don't show that it glows. A width is at half height, for a Gaussian. It takes one vibration along the line for all those in the cell, and so is narrower than they would give wherever soft and stiff ones both take part. A cross-section is for direct capture by many phonons alone, into one final structure, and is the coefficient over √(3kT/m), with the density-of-states mass. It leaves out capture through excited or hydrogen-like states, other vibrations, Auger capture and light, so a real one can be far larger. The carrier is taken to be in its band, though many oxides trap holes by themselves. A host's atom between the sites, with an empty site beside it, has sometimes just swung aside by about 1 Å, with its bonds whole. A small v is a vacancy.", "notes_with_values_in_HSE06_unless_they_name_another_method": ["Some of these results are doubtful; see the notes after them."], "band_gap_eV": {"HSE06": 5.59, "DD-r²SCAN": 6.65, "HISS": 6.62, "r²SCAN": 4.91}, "level_above_valence_band_eV": {"HSE06": 4.96, "DD-r²SCAN": 5.38, "HISS": 5.35, "r²SCAN": 4.41}, "distance_between_the_minima_u½Å": {"HSE06": 1.27, "DD-r²SCAN": 1.08, "HISS": 1.07, "r²SCAN": 1.28}, "longest_move_of_an_atom_Å": {"HSE06": 0.13, "DD-r²SCAN": 0.11, "HISS": 0.11, "r²SCAN": 0.13}, "part_of_each_relaxation_energy_from_ions_beyond_the_cell_eV": 0.2, "states": [{"charge": 0, "net_spin_μB": 1, "structure_in_HSE06": "One Ga lies on a 4-fold site of Al, with 4 N at 1.93 to 1.96 Å. One Ti lies on a 4-fold site of Al, with 4 N at 1.96 to 2.05 Å. Those two atoms are 3.19 Å apart.", "relaxation_energy_eV": {"HSE06": 0.81, "DD-r²SCAN": 0.86, "HISS": 0.89, "r²SCAN": 0.76}, "phonon_energy_meV": {"HSE06": 58, "DD-r²SCAN": 71, "HISS": 75, "r²SCAN": 55}, "Huang_Rhys_factor": {"HSE06": 12.0, "DD-r²SCAN": 11.0, "HISS": 11.0, "r²SCAN": 12.0}}, {"charge": -1, "net_spin_μB": 2, "structure_in_HSE06": "One Ga lies on a 4-fold site of Al, with 4 N at 1.89 to 1.98 Å. One Ti lies on a 4-fold site of Al, with 5 N at 2.06 to 2.75 Å. Those two atoms are 3.25 Å apart.", "relaxation_energy_eV": {"HSE06": 0.76, "DD-r²SCAN": 0.82, "HISS": 0.86, "r²SCAN": 0.69}, "phonon_energy_meV": {"HSE06": 53, "DD-r²SCAN": 65, "HISS": 68, "r²SCAN": 51}, "Huang_Rhys_factor": {"HSE06": 12.0, "DD-r²SCAN": 11.0, "HISS": 11.0, "r²SCAN": 12.0}}], "electron_capture": {"reaction": "Ga_Al–Ti_Al(0) + e⁻ → Ga_Al–Ti_Al(-1)", "centre": "neutral", "energy_released_eV": {"HSE06": 0.63, "DD-r²SCAN": 1.27, "HISS": 1.27, "r²SCAN": 0.5}, "barrier_on_the_curves_eV": {"HSE06": 0.01, "DD-r²SCAN": 0.07, "HISS": 0.05, "r²SCAN": 0.02}, "Marcus's_barrier_eV": {"HSE06": 0.01, "DD-r²SCAN": 0.06, "HISS": 0.04, "r²SCAN": 0.02}, "emitted_light_eV": {"DD-r²SCAN": 0.45, "HISS": 0.41}, "absorbed_light_that_frees_the_carrier_eV": {"HSE06": 1.44, "DD-r²SCAN": 2.12, "HISS": 2.17, "r²SCAN": 1.26}, "doubts_on_the_cross_section": "The coupling is that of one of several orbitals of nearly the same energy, so the carrier's own may differ.", "direct_multiphonon_cross_section_at_300_K_cm²": {"HSE06": 6.3e-17, "DD-r²SCAN": 1.7e-17, "HISS": 2.1e-17, "r²SCAN": 5e-17}, "its_range_among_the_hybrids_in_decades": 0.6, "in_HSE06": {"coupling_eV_per_u½Å": 0.0062, "coupling_taken_at": "Ga_Al–Ti_Al(-1)", "Sommerfeld_factor_at_300_K": 1.0, "coefficient_at_300_K_cm³_per_s": 1.3e-09, "cross_section_cm²": {"150 K": 9.5e-17, "450 K": 4.7e-17}, "its_activation_energy_near_300_K_eV": -0.02}}, "hole_capture": {"reaction": "Ga_Al–Ti_Al(-1) + h⁺ → Ga_Al–Ti_Al(0)", "centre": "attractive", "energy_released_eV": {"HSE06": 4.96, "DD-r²SCAN": 5.38, "HISS": 5.35, "r²SCAN": 4.41}, "barrier_rests_on_an_extended_curve_in": "HSE06, DD-r²SCAN, HISS and r²SCAN", "barrier_on_the_curves_eV": {"HSE06": "over 2.5", "DD-r²SCAN": "over 2.5", "HISS": "over 2.5", "r²SCAN": "over 2.5"}, "Marcus's_barrier_eV": {"HSE06": "over 2.5", "DD-r²SCAN": "over 2.5", "HISS": "over 2.5", "r²SCAN": "over 2.5"}, "emitted_light_eV": {"HSE06": 4.15, "DD-r²SCAN": 4.52, "HISS": 4.45, "r²SCAN": 3.65}, "its_width_at_0_K_eV": {"HSE06": 0.56, "DD-r²SCAN": 0.61, "HISS": 0.63, "r²SCAN": 0.54}, "absorbed_light_that_frees_the_carrier_eV": {"DD-r²SCAN": 6.2, "HISS": 6.21}, "doubts_on_the_cross_section": "In HSE06 the capture releases over three times its relaxation energy, where one vibration gives far too little, and other routes usually take over. An attractive centre often captures much faster through its hydrogen-like states.", "direct_multiphonon_cross_section_at_300_K_cm²": {"HSE06": "under 1e-24", "DD-r²SCAN": "under 1e-24", "HISS": "under 1e-24", "r²SCAN": "under 1e-24"}, "in_HSE06": {"coupling_eV_per_u½Å": 0.007, "coupling_taken_at": "Ga_Al–Ti_Al(0)", "Sommerfeld_factor_at_300_K": 16.0}}, "agreement_between_methods": {"the_level_lies": {"in the gap's upper half": "HSE06, DD-r²SCAN, HISS and r²SCAN"}, "the_lower_barrier_on_the_curves_is": {"the electron's": "HSE06, DD-r²SCAN, HISS and r²SCAN"}, "the_electron's_capture_is": {"not inverted": "HSE06 and r²SCAN", "inverted": "DD-r²SCAN and HISS"}, "the_hole's_capture_is": {"inverted": "HSE06, DD-r²SCAN, HISS and r²SCAN"}, "range_of_λ_among_the_hybrids_as_percent_of_its_mean": 11}, "atoms_in_HSE06": {"orbital_that_takes_the_carrier": "By Löwdin's projections at x = 0.5 and one k-point, which can make like atoms differ, it has 83% on Ti1 (mostly d), and 1% on the half of the atoms that is furthest from the defect.", "bonds_and_near_distances_that_change_most_Å_from_0_to_-1": ["N1–Ti1 2.051 → 2.210", "N8–Ti1 2.894 → 2.753", "N5–Ti1 1.963 → 2.069", "N6–Ti1 1.982 → 2.064", "N7–Ti1 2.015 → 2.068", "N5–Al1 1.877 → 1.831"], "columns": "atom | place at x = 0, in Å from the defect's middle | move to x = 1, in Å | moments at x = 0 and 1, in μB | Bader charges likewise", "nearest_atoms": ["Ga1 | 0.79 0.46 1.31 | -0.01 0.00 -0.01 | 0.01 0.02 | 1.68 1.67", "Ti1 | -0.79 -0.46 -1.31 | 0.02 0.03 -0.12 | 0.82 1.50 | 1.84 1.48", "N1 | -0.81 -0.47 0.74 | 0.01 0.01 0.04 | 0.02 0.04 | -2.13 -2.19", "N2 | 2.39 -0.45 0.70 | 0.01 0.00 0.01 | 0.00 0.00 | -2.29 -2.29", "N3 | 0.79 2.31 0.70 | 0.01 0.01 0.01 | 0.00 0.00 | -2.29 -2.29", "N4 | 0.79 0.47 3.27 | 0.01 0.00 0.00 | 0.00 0.00 | -2.29 -2.31", "N5 | -0.75 -2.36 -1.80 | -0.01 -0.10 -0.03 | 0.01 0.04 | -2.31 -2.40", "N6 | -2.42 0.55 -1.81 | -0.10 0.04 -0.01 | 0.02 0.04 | -2.31 -2.40", "N7 | 0.89 0.54 -1.81 | 0.10 0.05 -0.01 | 0.03 0.04 | -2.33 -2.40", "N8 | -0.76 -0.43 -4.20 | 0.00 0.00 0.02 | 0.00 0.02 | -2.48 -2.50", "Al1 | -2.33 -3.16 -1.18 | 0.01 -0.01 0.00 | 0.01 0.02 | 2.48 2.48"]}, "curves_in_HSE06": {"columns": "x | Q in u½Å | the cell's energy in eV above its own minimum, of Ga_Al–Ti_Al(0) | of Ga_Al–Ti_Al(-1). Brackets mark a point that the curve leaves out, as one charge's electrons are changing their state there or before it, and a dash one that wasn't obtained.", "points": ["-1.89 | -2.40 | 2.592 | –", "-1.40 | -1.78 | 1.409 | –", "-0.94 | -1.19 | 0.612 | (1.974)", "-0.47 | -0.60 | 0.148 | 1.201", "0.00 | 0.00 | 0.000 | 0.558", "0.25 | 0.32 | 0.040 | 0.313", "0.50 | 0.64 | 0.158 | 0.139", "0.75 | 0.95 | 0.349 | 0.035", "1.00 | 1.27 | 0.610 | 0.000", "1.50 | 1.91 | (1.304) | 0.137", "2.05 | 2.61 | – | 0.594", "2.63 | 3.34 | – | 1.392", "3.24 | 4.12 | – | 2.591"]}, "host_crystal": {"primitive_cell_Å": ["3.1071 0.0000 0.0000", "-1.5536 2.6908 0.0000", "0.0000 0.0000 4.9789"], "supercell_matrix": [[-4, 0, 0], [1, -2, 2], [2, 5, 0]], "nearest_image_Å": 12.4, "means_over_directions_in_r²SCAN": {"optical_permittivity": 4.24, "static_permittivity": 8.23, "mean_longitudinal_optical_phonon_meV": 113}, "masses_of_one_band_and_valley_in_HSE06": {"electron": {"density_of_states": 0.3, "harmonic_mean": 0.3}, "hole": {"density_of_states": 1.6, "harmonic_mean": 0.64}}}, "notes_on_the_results": {"notes_with_values_in_HSE06_unless_they_name_another_method": ["In the search for starts this pair at -1 lay above its separated parts at every Fermi level, so there it isn't bound, and would last only while they can't move."]}, "run_times": ["HSE06 relaxation and search for lower electronic states in our DFT code, 3 runs (160 atoms): 29 to 40 s each on one H100.", "HSE06 in our DFT code: both charges' relaxations, the points of both curves, and the searches for lower electronic states (160 atoms): 209 s on one H100.", "HSE06 relaxation of the perfect supercell, and band edges in the primitive cell, in our DFT code (160 atoms): 16 s on one H200.", "HSE06 electron–phonon couplings with the band edges in our DFT code (160 atoms): 127 s on one H100.", "DD-r²SCAN in our DFT code: both charges' relaxations, the points of both curves, and the searches for lower electronic states (160 atoms): 255 s on one H100.", "DD-r²SCAN relaxation of the perfect supercell, and band edges in the primitive cell, in our DFT code (160 atoms): 17 s on one H200.", "HISS in our DFT code: both charges' relaxations, the points of both curves, and the searches for lower electronic states (160 atoms): 291 s on one H100.", "HISS relaxation of the perfect supercell, and band edges in the primitive cell, in our DFT code (160 atoms): 34 s on one H200.", "r²SCAN in our DFT code: both charges' relaxations, the points of both curves, and the searches for lower electronic states (160 atoms): 574 s on 32 vCPUs (Intel Xeon 6975P-C).", "r²SCAN relaxation of the perfect supercell, and band edges in the primitive cell, in our DFT code (160 atoms): 12 s on one H200."]}